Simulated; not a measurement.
{"formula": "Ti3InO", "space_group": "Cmcm", "property": "relaxed structure and formation energy", "method": {"name": "r²SCAN", "program": "dft", "known_error": "On compounds other than oxides and halides in our tests, it missed measured formation enthalpies by 0.06 eV per atom and volumes by 1.6% on average. Its competing phases and elements may have used one too. Put on one zero, their energies agreed within 0.13 meV per atom in nine of ten, but about one magnetic run in fifty ended in another state."}, "notes": ["A learned potential took the relaxation's first steps, and DFT finished it. No distortion of lower symmetry was looked for, except any that an order of spins or orbitals brings, so the crystal may be unstable against one.", "The hull is built from a list of measured and predicted phases of these elements, in the same method. Most of those were relaxed by a learned potential and then loosely by DFT, which in a few left the potential's cell as it was.", "In our tests the cohesive energies of 22 transition metals missed by 0.4 eV per atom on average, and a compound carries its elements' errors in proportion.", "The states at the Fermi level are averaged over about 0.1 eV.", "A label such as Ti1 counts that element's sites, in the structure's order.", "The formation energy is relative to ω-Ti (lower in r²SCAN than its usual form), tetragonal In and O₂ molecules.", "Our list of phases has no other structure of this formula, so none was compared."], "structure": {"cell": {"a": 3.055, "b": 11.085, "c": 8.784}, "sites": [["Ti", "4c", 0, 0.0227, 0.25], ["Ti", "8f", 0, 0.3786, 0.0228], ["In", "4c", 0, 0.749, 0.25], ["O", "4a", 0, 0, 0]], "relaxed_in": "r²SCAN", "before_relaxation": {"source": "a calculated one from the Open Quantum Materials Database", "space_group": "Cmcm", "cell": {"a": 3.08, "b": 11.103, "c": 8.73}, "sites": [["Ti", "4c", 0, 0.0233, 0.25], ["Ti", "8f", 0, 0.3785, 0.0254], ["In", "4c", 0, 0.7481, 0.25], ["O", "4a", 0, 0, 0]]}}, "values": {"formation_energy_eV_per_atom": -1.271, "energy_above_hull_meV_per_atom": 26, "cohesive_energy_eV_per_atom": 5.13, "band_gap_eV": 0.0, "states_at_fermi_level_per_eV_per_atom": 0.53, "unenhanced_sommerfeld_coefficient_mJ_per_K2_per_mol_of_atoms": 1.25, "density_g_per_cm3": 6.13, "volume_Å3_per_atom": 14.87, "magnetic_order": "none", "dimensions_of_bonding": 3, "is_polar": false, "nearest_neighbours_Å": {"Ti–O": 2.05, "Ti–In": 2.78}, "neighbours": {"Ti1": "2 O at 2.21 Å (167° apart), 3 In (2 at 2.94 and 1 at 3.03 Å) and 10 Ti (4 at 2.98 and 6 at 3.05 Å)", "Ti2": "2 O at 2.05 Å (97° apart), 9 Ti at 2.72 to 3.26 Å and 3 In (1 at 2.78 and 2 at 2.89 Å)", "In": "9 Ti at 2.78 to 3.03 Å and 2 In at 3.05 Å", "O": "6 Ti (4 at 2.05 and 2 at 2.21 Å) [OTi₆ octahedron, angles 83 to 97°]"}, "lowest_mixture_of_other_formulas": [{"formula": "Ti2O", "space_group": "Pnnm", "share_of_atoms": 0.6, "formation_energy_eV_per_atom": -1.986, "structure_is_by_analogy": true}, {"formula": "TiIn", "space_group": "P4/mmm", "share_of_atoms": 0.4, "formation_energy_eV_per_atom": -0.263, "structure_is_from": "the Materials Project"}], "energy_above_that_mixture_meV_per_atom": 26}, "notes_on_the_results": {"notes": ["The relaxed crystal is itself among the listed phases, one from OQMD.", "No lower state came from starting with parallel or opposed spins. The first, coarse run had moments, which died in the relaxation."]}, "run_times": {"relaxation_and_ground_state": ["The learned potential PET-MAD, first guess at the structure, which DFT may not use (10 atoms): 12 s on 4 vCPUs (AMD EPYC).", "r²SCAN single point, 10 runs: from 14 s (10 atoms, 80 k-points, spin-polarised) to 68 s (20 atoms, 120 k-points, spin-polarised, light settings) on 4 vCPUs, summing to 5.4 min.", "r²SCAN single point (20 atoms, 120 k-points, spin-polarised, light settings): 16 s on 16 vCPUs (AMD EPYC).", "r²SCAN relaxation, 2 runs (10 atoms, 288 k-points, spin-polarised, 7 steps): 32 s to 2.5 min each on 4 vCPUs (AMD EPYC).", "r²SCAN relaxation (10 atoms, 648 k-points, 5 steps): 4 s on one H100 GPU.", "r²SCAN single point with band energies (10 atoms, 324 k-points, bands at 286 k-points): 29 s on 4 vCPUs (Intel Xeon Platinum 8488C).", "Together these used 41 vCPU-minutes and 4 s of an H100."]}}